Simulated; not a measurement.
{"formula": "ScTiAu6", "space_group": "Pmm2", "property": "magnetic ordering temperature, exchange couplings and magnons", "method": {"name": "r²SCAN linear response, with a classical Monte Carlo", "program": "The DFT code and UppASD 6.0.2"}, "notes": ["The spins are turned slightly, with all the electrons free to relax, and the energy is mapped on E = −Σ J e·e over pairs of unit vectors, so a positive J favours parallel spins.", "The Curie–Weiss temperature is much rougher than an ordering temperature, and can have the wrong sign where couplings compete.", "A coupling's neighbours are the number of such pairs that an atom of its first site has, on average.", "The values leave out spin–orbit coupling.", "The remaining notes are on the crystal's structure and ground state.", "r²SCAN can give a metal moments that are too large, or that the real one lacks, and can choose the wrong order."], "caution": "Some of these results are doubtful; see the notes after them.", "values": {"curie_temperature_K": 62, "mean_field_temperature_K": 93, "curie_weiss_temperature_K": 93, "model_keeps_the_order": true, "magnon_bandwidth_meV": 178, "mean_spins_with_what_they_induce_μB": {"Ti": 0.58}, "chief_couplings": [{"pair": "Ti–Ti", "distance_Å": 4.8, "neighbours": 2, "J_meV": -1.0}, {"pair": "Ti–Ti", "distance_Å": 4.95, "neighbours": 2, "J_meV": -1.0}, {"pair": "Ti–Ti", "distance_Å": 5.87, "neighbours": 2, "J_meV": 8.3}, {"pair": "Ti–Ti", "distance_Å": 7.58, "neighbours": 4, "J_meV": 0.9}, {"pair": "Ti–Ti", "distance_Å": 7.68, "neighbours": 4, "J_meV": 0.46}, {"pair": "Ti–Ti", "distance_Å": 9.05, "neighbours": 8, "J_meV": 0.33}]}, "structure": {"cell": {"a": 4.798, "b": 5.866, "c": 4.949}, "sites": [["Sc", "1a", 0, 0, 0], ["Ti", "1d", 0.5, 0.5, 0.3109], ["Au", "1b", 0, 0.5, 0.0097], ["Au", "1c", 0.5, 0, 0.3155], ["Au", "2g", 0, 0.2554, 0.496], ["Au", "2h", 0.5, 0.255, 0.8195]], "relaxed_in": "r²SCAN", "starting_structure": "a calculated one from the Open Quantum Materials Database"}, "ground_state": {"method": "r²SCAN", "program": "dft", "energy_above_hull_meV_per_atom": 27, "magnetic_order": "ferromagnetic", "kind_of_order_is_decided_in_this_method": false}, "notes_on_the_results": {"notes": ["In this calculation it is a metal.", "All of one atom's couplings add up to: Ti +24.0 meV. The model fades them out between 12 and 24 Å, and each sum is of the faded ones, though the chief couplings are given whole.", "In the model this order is stable against every small turn, so no spiral, canting or other order lies lower.", "Moments this small change their size as they turn, which the model leaves out, so the temperatures may be wrong by a factor of two or more.", "The magnons are from linear spin-wave theory without anisotropy, and the stiffness D of ħω = Dq² is 651 meV Å², the geometric mean of three principal values that run from 270 to 1900. That is an exchange stiffness A of 1.1 pJ/m. But the long waves depend too much on distant couplings for that to be given as a value. The higher magnons would be broadened by the electrons' spin flips. The model holds these small moments at a fixed size, so its magnons may be far off.", "The response is on a k-mesh of 686 points, with a smearing of 0.1 eV.", "A metal's distant couplings converge slowly. In our test on 142 metals of up to 16 atoms, by the force theorem, a k-mesh 1.5 times as fine, with the couplings faded out by 36 Å, changed the mean-field temperature by a median 1%. It changed those stiffnesses and magnon speeds that we would give as values by a median 3%, and one in ten by over 14%, and it reversed the order's stability against small turns in 9 of the metals.", "The remaining notes are on the crystal's structure and ground state.", "The magnetic order is undecided, since the lowest states are too close to rank with confidence."]}, "run_times": {"this_property": ["r²SCAN single point (8 atoms, 96 k-points, spin-polarised, light settings): 13 s on 4 vCPUs (AMD EPYC).", "r²SCAN single point with exchange couplings (8 atoms, 686 k-points, spin-polarised): 21 min on 8 vCPUs (Intel Xeon).", "UppASD, classical Heisenberg Monte Carlo temperature scan with the model's ground state and spin waves (1 spin and 207 couplings per cell, supercells of some thousands of spins): 3.6 min on 2 vCPUs (AMD EPYC).", "Together these used 3.0 vCPU-hours."]}}